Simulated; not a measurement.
{"guest": "N", "face": "Mo(321)", "about": "N on the face and between the atoms under it. That bears on whether it gathers at the face of a growing film of Mo, or is buried in it. The face was cut from the crystal with a = 3.15 Å. It has narrow (110) terraces, between close-packed steps.", "coverage": "3 N atoms in the cell, or 5.4 on each nm². One goes under the face while the others stay on their sites.", "method": "Plane-wave PAW DFT in VASP 6.6.1, with its usual datasets at 450 eV. rev-vdW-DF2 made the structures, from the proposals of the learned potential PET-MAD. RPBE, BEEF-vdW and r²SCAN+rVV10 are single points on those, with all lengths scaled to each one's own lattice. The face is an ideal one, in a small cell with no other defect, and energies are electronic unless they say otherwise. The slab is Mo39, 9.9 Å thick with its lowest 12 atoms held, in a cell of 0.56 nm² by 23.6 Å. Its k-mesh is 3×3 for structures and 4×5 shifted for energies, which are extrapolated from a Gaussian smearing of 0.2 eV, and have a dipole correction. The slab's runs have no spin, and each state was tested for a magnet from one start in rev-vdW-DF2. Against rev-vdW-DF2's, lengths are +0.9% in RPBE, +0.6% in BEEF-vdW, +0.0% in r²SCAN+rVV10. A depth is measured from the surface that a ball of radius 4 Å traces as it rolls over the film's nuclei. An atom is on the face where that is negative, shallow down to 2.15 Å, and deep from there to 4.3 Å.", "search": "PET-MAD relaxed 64 layers on the lone atom's sites, and DFT 3 of them. The layer is the lowest whose atoms all stay apart and on the face. The atom that goes under is PET-MAD's most weakly bound, among those whose removal moves no other by over 0.9 Å, if there are any. PET-MAD relaxed 480 starts of that atom, on the face and under it, and found 70 minima that leave the other atoms on their sites. DFT relaxed the lowest few of each zone, and also started in up to three shallow holes where PET-MAD has no minimum. A zone's state is the lowest that ended there. Any structure in which whole planes of the film had slid was set aside, even if lower, since these values are for the unfaulted film. PET-MAD then tried 96 bands between near minima, and 48 pushes of the atom. A top is the highest saddle that DFT converged on the lowest route that was found between two states, and was followed down on both sides. A route may begin at any site on the face whose depth is less than −0.8 Å, since moves along the face are taken to be easier. A lower state or route may exist, and a hop this near the face needn't have the bulk's barrier. Last, as a test, each buried state with a film atom over 0.6 Å off its clean site was shaken at random, by about 0.08 Å an atom, and relaxed again. One such shake can miss an unstable state.", "known_errors": ["Our check against measurements, mostly quoted ones, had only lone atoms in pure metals, with no halogen and only two on a lattice site. It added the interstitials' zero-point energies. For the deepest H's energy against the enthalpy of solution in the bulk, in 14 cases (H), rev-vdW-DF2 was off by a mean 0.11 eV (24% of their mean size), and by 21% in the changes between them, which met our mark. The first figure is 42% in RPBE, 52% in BEEF-vdW and 23% in r²SCAN+rVV10. For the face's state against the deepest, beside the enthalpy of segregation, in 15 cases (C, S, Si and H), rev-vdW-DF2 was off by a mean 0.29 eV (23% of their mean size), and by 56% in the changes between them, which missed our mark. The first figure is 25% in RPBE, 25% in BEEF-vdW and 30% in r²SCAN+rVV10. Those on a lattice site were off by 0.70 eV (50%) and 0.75 eV (79%), against measurements that we had marked beforehand as weak.", "For the barriers against measured ones, most of which are of diffusion in the bulk and were set beside the inner hop's, in 15 cases (C, H, N and O), rev-vdW-DF2 was off by a mean 0.24 eV (18% of their mean size), and by 34% in the changes between them, which missed our mark. The first figure is 17% in RPBE, 19% in BEEF-vdW and 19% in r²SCAN+rVV10.", "In random samples, the differences between a case's states and tops moved by a mean 0.01 eV (1% of their mean size) and at most 0.10 eV, in 174 cases, with two more k-points each way in rev-vdW-DF2. Lone atoms' formation energies then moved by a mean 0.01 eV (1% of their mean size) and at most 0.14 eV, in 171 cases. The Bader charges' grid wasn't tested.", "Our DFT code, a second code with its own datasets, differed on the energies between states and tops by a mean 0.02 eV (1% of their mean size) and at most 0.14 eV, in 122 cases, and in r²SCAN+rVV10 by a mean 0.02 eV (1% of their mean size) and at most 0.15 eV, in 122 cases. It didn't repeat the formation energies.", "On lattice sites, a larger slab moved those differences in rev-vdW-DF2 by a mean 0.11 eV (13% of their mean size) and at most 0.53 eV, in 18 cases, and the formation energies by a mean 0.09 eV (5% of their mean size) and at most 0.59 eV, in 20 cases.", "Between the atoms, a larger slab moved those differences in rev-vdW-DF2 by a mean 0.08 eV (4% of their mean size) and at most 0.37 eV, in 9 cases, and the formation energies by a mean 0.05 eV (4% of their mean size) and at most 0.20 eV, in 9 cases.", "With three times the starts, on the same potential, 1 of 119 states and 1 of 15 tops were new or over 0.05 eV lower."], "states": {"on the face": {"mean_formation_energy_eV": {"from": "NH3 less 3/2 H2, in the gas", "rev-vdW-DF2": -0.98, "RPBE": -0.58, "BEEF-vdW": -0.81, "r²SCAN+rVV10": -0.94, "range": "0.40 eV, 48% of their mean size", "signs": "agree"}, "in_rev-vdW-DF2": {"depth_Å": -1.43, "height_over_the_clean_face's_outermost_atoms_Å": 0.55, "nearest_neighbours_Å": {"Mo": [1.95, 1.95, 2.07]}, "nearest_other_guest_Å": 3.69, "bader_charge_e": -1.18, "largest_move_of_a_film_atom_Å": 0.46, "strain_energy_of_the_film_without_its_guests_on_the_structures_mesh_eV": 1.15, "wavenumbers_cm-1": "332 449 580", "it_and_its_neighbours_Å": "N 0.00 0.00 0.55; Mo -1.35 -1.35 0.14; Mo 1.48 -1.15 0.01; Mo -0.21 0.85 -1.33; N -2.96 -2.18 0.91; N 3.96 1.27 0.03"}}, "shallow": {"energy_over_that_on_the_face_eV": {"rev-vdW-DF2": 1.11, "RPBE": 1.33, "BEEF-vdW": 1.3, "r²SCAN+rVV10": 1.25, "range": "0.22 eV, 18% of their mean size", "signs": "agree"}, "in_rev-vdW-DF2": {"depth_Å": 0.93, "height_over_the_clean_face's_outermost_atoms_Å": -1.76, "nearest_neighbours_Å": {"Mo": [1.98, 2.04, 2.09, 2.09, 2.18, 2.18]}, "nearest_other_guest_Å": 2.95, "bader_charge_e": -1.42, "largest_move_of_a_film_atom_Å": 0.75, "strain_energy_of_the_film_without_its_guests_on_the_structures_mesh_eV": 2.31, "wavenumbers_cm-1": "458 475 691", "it_and_its_neighbours_Å": "N 0.00 0.00 -1.76; Mo -1.10 0.56 -0.21; Mo 1.26 -0.25 -3.34; Mo 0.09 -2.06 -1.42; Mo -1.59 -0.23 -3.10; Mo 1.88 0.18 -0.68; Mo 0.21 2.11 -2.27; N -0.72 1.94 1.09; N 1.63 -1.64 0.07"}}, "deep": {"energy_over_that_on_the_face_eV": {"rev-vdW-DF2": 1.6, "RPBE": 1.82, "BEEF-vdW": 1.79, "r²SCAN+rVV10": 1.79, "range": "0.22 eV, 13% of their mean size", "signs": "agree"}, "in_rev-vdW-DF2": {"depth_Å": 3.0, "height_over_the_clean_face's_outermost_atoms_Å": -3.48, "nearest_neighbours_Å": {"Mo": [1.98, 1.98, 2.12, 2.14, 2.19, 2.21]}, "nearest_other_guest_Å": 4.56, "bader_charge_e": -1.44, "largest_move_of_a_film_atom_Å": 0.86, "strain_energy_of_the_film_without_its_guests_on_the_structures_mesh_eV": 2.65, "wavenumbers_cm-1": "423 440 760", "it_and_its_neighbours_Å": "N 0.00 0.00 -3.48; Mo 1.19 -0.27 -5.04; Mo -0.96 0.32 -1.79; Mo -1.68 -0.22 -4.77; Mo 0.05 -2.11 -3.11; Mo 0.09 2.15 -3.92; Mo 1.87 0.18 -2.33; N 0.96 -0.16 0.97; N -0.40 3.19 0.14"}}}, "barriers": {"rates": "By transition-state theory for one atom, at kT/h over the highest in free energy of the top and the two states, with no tunnelling or count of equivalent paths. Only that atom vibrates, harmonically and as in rev-vdW-DF2, with modes under 50 cm⁻¹ raised to that. At a top it has the two modes across its own motion.", "°C": [200, 300, 400], "from the face to the shallow state": {"route": "PET-MAD's route has 10 saddles, of which DFT tried the highest 4. DFT tried the tops of 3 routes.", "inward": {"barrier_eV": {"rev-vdW-DF2": 1.76, "RPBE": 1.83, "BEEF-vdW": 1.79, "r²SCAN+rVV10": 1.95, "range": "0.19 eV, 10% of their mean size"}, "rev-vdW-DF2_zero_point_change_to_the_top_eV": -0.02, "rev-vdW-DF2_prefactor_at_300_°C_per_s": "7.5e+12", "log10_rate_constant_per_s": {"rev-vdW-DF2": [-5.7, -2.4, -0.1], "RPBE": [-6.5, -3.1, -0.7], "BEEF-vdW": [-6.0, -2.7, -0.4], "r²SCAN+rVV10": [-7.7, -4.1, -1.5], "range": [2.0, 1.7, 1.4]}}, "outward": {"no_single_barrier_or_rate": "On PET-MAD the route passes a minimum 1.1 eV under this state, at a depth of -1.4 Å, from which it has to climb 1.2 eV. If it is that deep, it would hold the atom, and the top's height wouldn't give the time that this way takes.", "top_over_this_state_eV": {"rev-vdW-DF2": 0.65, "RPBE": 0.51, "BEEF-vdW": 0.49, "r²SCAN+rVV10": 0.7, "range": "0.21 eV, 36% of their mean size"}}, "top_in_rev-vdW-DF2": {"depth_Å": -0.49, "height_over_the_clean_face's_outermost_atoms_Å": -0.37, "nearest_neighbours_Å": {"Mo": [1.92, 2.01, 2.04]}, "nearest_other_guest_Å": 3.32, "bader_charge_e": -1.23, "largest_move_of_a_film_atom_Å": 1.46, "strain_energy_of_the_film_without_its_guests_on_the_structures_mesh_eV": 3.56, "wavenumbers_cm-1": "362 615", "it_and_its_neighbours_Å": "N 0.00 0.00 -0.37; Mo -0.93 1.67 -0.15; Mo 0.59 -1.53 -1.54; Mo 1.83 0.89 -0.60; N -0.33 3.16 1.03; N 3.25 -0.31 0.26"}, "minima_on_its_two_sides_in_rev-vdW-DF2": {"outer": {"is": "with a further guest on another site", "depth_Å": -0.83, "eV_against_the_top_on_the_structures_mesh": -0.54}, "inner": {"is": "with a further guest on another site", "depth_Å": -0.05, "eV_against_the_top_on_the_structures_mesh": -0.24}}}, "from the shallow state to the deep state": {"route": "PET-MAD's route has 6 saddles, of which DFT tried the highest 4. DFT tried the tops of 2 routes.", "inward": {"barrier_eV": {"rev-vdW-DF2": 1.62, "RPBE": 1.56, "BEEF-vdW": 1.57, "r²SCAN+rVV10": 1.74, "range": "0.18 eV, 11% of their mean size"}, "rev-vdW-DF2_zero_point_change_to_the_top_eV": -0.02, "rev-vdW-DF2_prefactor_at_300_°C_per_s": "7.6e+12", "log10_rate_constant_per_s": {"rev-vdW-DF2": [-4.1, -1.1, 1.0], "RPBE": [-3.5, -0.6, 1.4], "BEEF-vdW": [-3.6, -0.7, 1.3], "r²SCAN+rVV10": [-5.5, -2.2, 0.0], "range": [2.0, 1.6, 1.4]}}, "outward": {"no_single_barrier_or_rate": "In rev-vdW-DF2 on the structures' mesh, the route passes a minimum 0.15 eV under this state, at a depth of 1.7 Å, from which it has to climb 1.24 eV. That minimum would hold the atom, and the top's height wouldn't give the time that this way takes.", "top_over_this_state_eV": {"rev-vdW-DF2": 1.13, "RPBE": 1.07, "BEEF-vdW": 1.08, "r²SCAN+rVV10": 1.21, "range": "0.14 eV, 12% of their mean size"}}, "top_in_rev-vdW-DF2": {"depth_Å": 3.21, "height_over_the_clean_face's_outermost_atoms_Å": -3.68, "nearest_neighbours_Å": {"Mo": [1.94, 1.96, 1.97, 2.03]}, "nearest_other_guest_Å": 4.49, "bader_charge_e": -1.33, "largest_move_of_a_film_atom_Å": 0.63, "strain_energy_of_the_film_without_its_guests_on_the_structures_mesh_eV": 2.32, "wavenumbers_cm-1": "563 665", "it_and_its_neighbours_Å": "N 0.00 0.00 -3.68; Mo -0.68 -1.34 -4.92; Mo 1.39 1.37 -3.88; Mo 0.49 -0.77 -1.94; Mo -1.51 1.32 -4.01; N 2.32 -1.18 0.96; N 0.90 2.18 0.13"}, "minima_on_its_two_sides_in_rev-vdW-DF2": {"outer": {"is": "deep", "depth_Å": 2.5, "eV_against_the_top_on_the_structures_mesh": -0.92}, "inner": {"is": "deep", "depth_Å": 3.78, "eV_against_the_top_on_the_structures_mesh": -0.63}}}}, "doubts": ["Some of these results are doubtful; see the notes after them."], "notes_on_the_results": {"doubts": ["The deep state has a whole plane of the film shifted sideways by 0.3 Å, so its energy may depend on the slab's size.", "The top before the shallow state has a whole plane of the film shifted sideways by 0.3 Å, so its energy may depend on the slab's size."]}, "run_times": ["rev-vdW-DF2 single points on a crystal at several volumes in VASP (1 atoms): 353 s on 16 vCPUs (AMD EPYC).", "RPBE single points on a crystal at several volumes in VASP (1 atoms): 25 s on 16 vCPUs (AMD EPYC).", "BEEF-vdW single points on a crystal at several volumes in VASP (1 atoms): 420 s on 16 vCPUs (AMD EPYC).", "r²SCAN+rVV10 single points on a crystal at several volumes in VASP (1 atoms): 94 s on 16 vCPUs (AMD EPYC).", "a search with the learned potential PET-MAD, 9 runs (39 to 42 atoms): 14 to 2,536 s each on 16 vCPUs (AMD EPYC, Intel Xeon).", "rev-vdW-DF2 relaxation of a slab in VASP, with the learned potential PET-MAD choosing the steps, 26 runs (39 to 42 atoms): 405 to 1,399 s each on 16 vCPUs (AMD EPYC, Intel Xeon).", "rev-vdW-DF2 single point on a slab in VASP, with Bader's charges by critic2, 8 runs (39 to 42 atoms): 517 to 1,128 s each on 16 vCPUs (AMD EPYC, Intel Xeon).", "RPBE, BEEF-vdW and r²SCAN+rVV10 single points on a slab in VASP, 6 runs (39 to 42 atoms): 1,962 to 3,658 s each on 16 vCPUs (AMD EPYC).", "rev-vdW-DF2 test for spin in VASP (39 atoms): 1,044 s on 16 vCPUs (AMD EPYC).", "rev-vdW-DF2 test for spin, force constants of a guest, and single point without it in VASP, 6 runs (42 atoms): 2,176 to 10,120 s each on 16 vCPUs (AMD EPYC, Intel Xeon).", "rev-vdW-DF2 search for a saddle in VASP, with the learned potential PET-MAD choosing the steps, 11 runs (42 atoms): 884 to 2,081 s each on 16 vCPUs (AMD EPYC, Intel Xeon).", "rev-vdW-DF2 relaxations from a saddle's two sides in VASP, with the learned potential PET-MAD choosing the steps, 2 runs (42 atoms): 2,177 to 2,521 s each on 16 vCPUs (AMD EPYC).", "rev-vdW-DF2 relaxation of a molecule, and its single points in four functionals, in VASP, 2 runs (2 to 4 atoms): 132 to 197 s each on 16 vCPUs (AMD EPYC, Intel Xeon)."]}